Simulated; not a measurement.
{"formula": "CaPd5Ga7", "space_group": "Imm2", "property": "orbital make-up of the electronic states", "method": {"name": "r²SCAN, with Löwdin's projections of the states", "program": "our DFT code", "known_error": "In our tests on 61 crystals, our DFT code and VASP agreed within 0.05 eV on a centre and 1 point on a share nine times in ten, but another choice of orbitals often changes a share by 10 to 60% of itself, and typically moves a centre by 0.1 eV, or by 0.3 for an early metal's d and 0.7 for a metal's p."}, "notes": ["Our DFT code projects the states on free atoms' orbitals, made orthogonal by Löwdin's method, and our own script averages over energy, so counts and shares are approximate.", "A shell's centre is the mean energy of the middle 80% of its filled states, over all its element's atoms, and its marks are the means around their 10% and 90% points. Its count includes its share of the bonds, so a formally empty shell has one too.", "Energies are from the Fermi level, and states are counted down to −12 eV, or −17 for Ga 4s and Ga 4p. A shell may have gaps between its marks, so its centre is a mean and needn't be a level. Weight in a distant band can pull a mark far out, and the centre too.", "Densities of states are of both spins, and are converged to about 5%, except beside narrow peaks and in dips. Those at the Fermi level are averaged over about 0.1 eV, so beside a steep edge they take in its tail.", "The rest of the states lies in shells that aren't named, such as most elements' outer s, or in no orbital, as between the atoms. Most metals' empty p shells aren't projected on, so their neighbours' counts and shares take in part of that weight.", "The empty d shell of Ca is projected on for the shares, and not for the counts.", "The d shell of Ca is wide enough to take in part of the neighbours' states, so its weight at the Fermi level can be too high."], "structure": {"cell": {"a": 5.488, "b": 9.121, "c": 8.54}, "sites": [["Ca", "2a", 0, 0, 0], ["Pd", "2b", 0, 0.5, 0.269], ["Pd", "8e", 0.2484, 0.2699, 0.7474], ["Ga", "2a", 0, 0, 0.364], ["Ga", "2a", 0, 0, 0.6539], ["Ga", "2b", 0, 0.5, 0.743], ["Ga", "4d", 0, 0.3052, 0.4879], ["Ga", "4d", 0, 0.3451, 0.016]], "relaxed_in": "r²SCAN", "starting_structure": "a calculated one from the Alexandria database"}, "values": {"filled_shells": {"Pd 4d": {"electrons_per_atom": 9.3, "centre_eV": -3.53, "lower_mark_eV": -5.4, "upper_mark_eV": -1.9}, "Ga 4s": {"electrons_per_atom": 1.1, "centre_eV": -6.48, "lower_mark_eV": -9.7, "upper_mark_eV": -1.6}, "Ga 4p": {"electrons_per_atom": 2.1, "centre_eV": -3.6, "lower_mark_eV": -8.0, "upper_mark_eV": -0.5}}, "states_at_the_fermi_level_per_eV_per_atom": 0.36, "mean_states_per_eV_per_atom_in_ranges_from_the_fermi_level": {"−1.5 to 0 eV": 0.42, "−0.3 to 0 eV": 0.38, "0 to 0.3 eV": 0.27, "0 to 1.5 eV": 0.3}, "shares_at_the_fermi_level_percent": {"Ga 4p": 52, "Pd 4d": 29, "Ga 4s": 8, "Ca 3d": 6, "the rest": 5}, "states_at_the_fermi_level_per_eV_per_atom_of_its_element": {"Ca 3d": 0.27, "Pd 4d": 0.28, "Ga 4s": 0.052, "Ga 4p": 0.35}}, "ground_state": {"method": "r²SCAN", "program": "our DFT code", "energy_above_hull_meV_per_atom": 76, "magnetic_order": "none"}, "notes_on_the_results": {"notes": ["Within 1.5 eV of the Fermi level the density of states, per eV and atom and averaged over about 0.1 eV, is highest (0.52) at −0.65 eV. Within 1.5 eV of the Fermi level it is lowest (0.23) at +0.20 eV."]}, "run_times": {"this_property": ["Our DFT code, r²SCAN single point with density of states, 2 runs (13 atoms, 8×8×8 k-mesh, 14×14×14 k-mesh for the density of states): 2.5 to 3.0 min each on 16 vCPUs (Intel Xeon).", "Of these, the runs added for the analysis of the shells (methods run: r²SCAN) used 39 vCPU-minutes.", "Of these, the runs added for the analysis of the Fermi level (methods run: r²SCAN) used 49 vCPU-minutes.", "A calculation may also rest on runs that weren't added for it."]}}